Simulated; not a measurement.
{"formula": "K2PuBr2Cl4", "space_group": "C2/m", "property": "orbital make-up of the electronic states", "method": {"name": "r²SCAN+U (U = 1 eV on Pu), with Löwdin's projections of the states", "program": "dft", "known_error": "We haven't tested it with a U on an f shell, and without a U another choice of orbitals often changes a share by 10 to 60% of itself, and typically moves a centre by 0.1 eV, or by 0.3 for an early metal's d and 0.7 for a metal's p."}, "notes": ["The DFT code projects the states on free atoms' orbitals, made orthogonal by Löwdin's method, and our own script averages over energy, so counts and shares are approximate.", "A shell's centre is the mean energy of the middle 80% of its filled states, over all its element's atoms, and its marks are the means around their 10% and 90% points. Its count includes its share of the bonds, so a formally empty shell has one too.", "Energies are from the valence-band top, and states are counted down to −12 eV, or −17 for K 3p, Pu 6d, Br 4p and Cl 3p. A shell may have gaps between its marks, so its centre is a mean and needn't be a level. Weight in a distant band can pull a mark far out, and the centre too.", "The U lowers the filled states of the shell that it acts on and raises the empty ones, so these figures depend on its size.", "In reality the 5f states of Pu are much changed by spin–orbit coupling and by correlation, which are left out, so their figures are only a rough guide.", "The shares of the highest filled and the lowest empty state are means over any states that are degenerate with them. Those within 0.3 eV can differ, since a flatter band nearby can outweigh that state.", "The rest of the states lies in shells that aren't named, such as most elements' outer s, or in no orbital, as between the atoms. Most metals' empty p shells aren't projected on, so their neighbours' counts and shares take in part of that weight.", "The d shell of Pu is wide enough to take in part of the neighbours' states, so its weight in the filled states can be too high.", "These states are calculated without spin–orbit coupling, which would split Br 4p.", "The remaining notes are on the crystal's structure and ground state.", "r²SCAN+U can choose the wrong magnetic order, or give one to a crystal that really has none."], "caution": "The crystal's structure or ground state is in some doubt; see the notes after the results.", "values": {"filled_shells": {"K 3p": {"electrons_per_atom": 6.0, "centre_eV": -11.92, "lower_mark_eV": -12.0, "upper_mark_eV": -11.9}, "Pu 6d": {"electrons_per_atom": 2.3, "centre_eV": null, "lower_mark_eV": null, "upper_mark_eV": -1.6}, "Pu 5f": {"electrons_per_atom": 4.9, "centre_eV": -1.6, "lower_mark_eV": -2.3, "upper_mark_eV": -0.4}, "Br 4p": {"electrons_per_atom": 5.4, "centre_eV": -0.96, "lower_mark_eV": -2.1, "upper_mark_eV": -0.3}, "Cl 3p": {"electrons_per_atom": 5.4, "centre_eV": -1.64, "lower_mark_eV": -2.6, "upper_mark_eV": -0.6}}, "shares_within_0.3_eV_of_the_valence_band_top_percent": {"Br 4p": 55, "Pu 5f": 26, "Cl 3p": 17, "the rest": 2}, "shares_within_0.3_eV_of_the_conduction_band_bottom_percent": {"Pu 5f": 85, "Cl 3p": 7, "Br 4p": 6, "the rest": 1}, "shares_of_the_highest_filled_state_percent": {"Br 4p": 43, "Pu 5f": 33, "Cl 3p": 23, "the rest": 1}, "shares_of_the_lowest_empty_state_percent": {"Pu 5f": 94, "Cl 3p": 3, "Br 4p": 2, "the rest": 1}, "other_spins_edge_below_the_valence_band_top_eV": 0.38, "other_spins_edge_above_the_conduction_band_bottom_eV": 1.09, "top_and_bottom_have_opposite_spins": false}, "structure": {"cell": {"a": 13.382, "b": 7.24, "c": 7.566, "beta": 126.32}, "sites": [["K", "4i", 0.2384, 0, 0.7736], ["Pu", "2a", 0, 0, 0], ["Br", "4i", 0.2498, 0, 0.3456], ["Cl", "8j", 0.0528, 0.246, 0.8159]], "relaxed_in": "r²SCAN+U (U = 1 eV on Pu)", "starting_structure": "a calculated one, made by putting other elements into a structure from the Materials Project or the Crystallography Open Database and relaxing it with the learned potential PET-OMat"}, "ground_state": {"method": "r²SCAN+U", "program": "dft", "energy_above_hull_meV_per_atom": 20, "magnetic_order": "ferromagnetic", "kind_of_order_is_decided_in_this_method": false}, "notes_on_the_results": {"notes": ["Part of Pu 6d lies far down, among the s bands, which pull its lower mark down to −13.9 eV, and can pull its centre too, which comes out at −4.57 eV, so neither is given as a value.", "The highest energy at which K 3p holds most of the states is −11.84 eV, and the next band begins 8.80 eV above that.", "The remaining notes are on the crystal's structure and ground state.", "The ground state's moments on plutonium are the spins alone, without the orbital moments that spin–orbit coupling brings. The real moments on plutonium, and their order, may be quite different, or they may vanish.", "The magnetic order is undecided, since the lowest states are too close to rank with confidence. The spins lie 7.2 Å or more apart and hardly couple, so they would be paramagnetic at all but the lowest temperatures.", "The gap depends on the order: in r²SCAN+U and on the same k-points, another state, with opposed spins and no net moment, has a gap that is 0.07 eV wider.", "The electrons with a U may settle in several states, and this is the lowest that a search found in this cell."]}, "run_times": {"this_property": ["r²SCAN+U single point with density of states (9 atoms, 100 k-points, 1,089-point k-mesh for the density of states, spin-polarised): 2.0 min on 16 vCPUs (Intel Xeon)."]}}